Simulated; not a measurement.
{"step": "SiHCl3* → SiCl3* + H*", "covered_by": "Ru*, 16 in the cell, or 16.5 a nm²", "face": "CsCl-type RuSi(110)", "about": "Part of a network of reactions for the thermal atomic layer deposition of RuSi on itself. The slab was cut from the crystal at rev-vdW-DF2's lattice (a = 2.931 Å), and is 6.3 Å thick, with its lowest 50% of atoms held and Ru and Si outermost. In rev-vdW-DF2 it had the lowest surface energy of 8 endings of 5 low-index faces that aren't polar, each in its smallest cell, at chemical potentials midway between those of the film's equilibria with its two neighbouring solids. In rev-vdW-DF2's tests of this slab with Cl, CO and an adatom, a finer k-mesh than the energies' moved an energy of adsorption by up to 0.03 eV (1.5%), a wider cell (where the site was the same) by 0.02 eV (1.1%), and more held layers by 0.04 eV (2.2%), where the percentages are of those energies' mean size. The film is taken to be this form of the crystal, though it may grow in another, or be amorphous.", "method": "Plane-wave PAW DFT in our DFT code. rev-vdW-DF2 made the structures and vibrations, from starts that learned potentials proposed, and r²SCAN+rVV10, optB88-vdW and RPBE are single points on those structures. optB88-vdW is close kin to rev-vdW-DF2, so their agreement shows little. RPBE has no dispersion, so it binds large fragments too weakly, to the slab and to each other. A star marks what is adsorbed. Energies are electronic, with no zero-point energy unless they say so. PET-MAD ran with D3 dispersion. The slab is Ru32Si32, with its lowest 32 atoms held, in a cell of 0.97 nm² by 27.5 Å, with a dipole correction. Its k-mesh is 2×2 shifted for structures and 3×3 for energies, which are extrapolated from a Gaussian smearing of 0.2 eV. Each energy had a search for lower electronic states. rev-vdW-DF2's also tested for a magnet, and the other methods have spin only where it found one. But r²SCAN+rVV10, which favours magnets, was tried with spin on this layer in any case. In a bond or a structure the slab's atoms are marked (s) and the layer's (l), and z is from the slab's highest atom under the layer alone. Atoms count as bonded within 1.22 times the sum of their covalent radii plus 0.1 Å, and hollows of different stacking aren't told apart. Wavenumbers are with the slab held still, so by the reduced mass the stretch of a bond to one of its atoms is too low, by up to about half where that atom is much the lighter. The layer is held still too, so the stretch of a heavy atom's bond to one of its light atoms can be several times too low. The layer serves as the surface. Its atoms stay near their places in the lowest arrangement found in which all touch the slab, and none of the slab's moves by over about 1.8 Å. Each energy is taken against that layer alone. Whatever the equation names is added to the whole layer. Whether such a layer would form, or last at a process's temperature, isn't tested here. Each reactant and product is at its lowest found, in a cell of its own with the whole layer. But SiHCl3* was sought by landing the free molecule, so a lower form may lie behind a barrier. A path may pass through such a form, and the values still count from the given one.", "the_layer_alone_in_rev-vdW-DF2": {"copies_by_their_bonds": {"Ru to 2 Ru and 2 Si": 8, "Ru to 2 Ru": 8}, "contacts_of_bonding_length_between_copies": {"Ru–Ru": 44}}, "search": "The learned potential PET-MAD began 18 scans and 40 guesses with the bonds half made, and refined the lowest. DFT tried 1 of its lowest paths, and a lower one may exist. Moves between sites are taken to be faster than the step.", "known_errors": ["Against 15 barriers of small molecules on Ru, Rh, Ir and NiAl, derived from measurements (three are those of functionals that match molecular beams, one of them RPBE), the mean absolute error was 0.41 eV (46% of the mean size) in rev-vdW-DF2, 0.50 (55%) in r²SCAN+rVV10, 0.35 (39%) in optB88-vdW and 0.16 (18%) in RPBE. On average rev-vdW-DF2 put the 7 from the gas 0.56 eV (77%) too low, the 5 splittings on the surface 0.29 eV (31%) too low and the 3 recombinations 0.28 eV (22%) too high. In rev-vdW-DF2, 29 differences between them of over 0.2 eV (0.87 on average) were 58% off, and 86% had the right sign. So rev-vdW-DF2 missed our pass mark (0.2 eV and 25%, with differences under 50% off and 85% right in sign). RPBE met it. Trends between faces are barely tested. No measured case had a halogen, a precursor or a large ligand, or was on Mo or a silicide.", "That check is of clean faces. Among spectators only two values were checked, water's binding among O on Ru and CO's barrier to burning among O on Rh (with 0.44 of a layer, against the measured 0.5), and the mean absolute error was 0.18 eV (20% of the mean size) in rev-vdW-DF2, 0.33 (37%) in r²SCAN+rVV10, 0.18 (21%) in optB88-vdW and 0.27 (30%) in RPBE. These are too few for a pass.", "A lower arrangement may exist. A fragment that is no step's reactant has seldom had such a start.", "Of 161 random states and tops on covered faces, a search twice as long from another seed found one lower by over 0.1 eV for 29 (18%), by 1.12 eV at most, and only a higher one for 25. It found one for 1 of the 2 that had none.", "In 14 random cases with no spin in the narrower cells, VASP's r²SCAN+rVV10 gave the saddles' heights over their two ends within 0.008 eV of this program's on average (1.0% of their mean size), and 0.04 eV at worst."], "outcome": "The top is a saddle that was converged on DFT's forces, with a negative curvature along its mode. DFT relaxations from its two sides gave the structures before and after it. Those could stop at 0.05 eV/Å, so either may be a shelf and no true minimum. The saddle's mode hardly changes the reacting Si–H distance, so it's mainly another motion, such as a turn, a slide or an approach to the slab.", "top_above_the_reactants_eV": {"covered": {"rev-vdW-DF2": 0.12, "r²SCAN+rVV10": 0.13, "optB88-vdW": 0.12, "RPBE": -0.06, "range": "0.19 eV, 177% of their mean size (0.01 eV without RPBE)"}}, "top_above_the_free_molecule_eV": {"covered": {"rev-vdW-DF2": -0.61, "r²SCAN+rVV10": -0.99, "optB88-vdW": -0.62, "RPBE": 0.31, "range": "1.30 eV, 206% of their mean size (0.38 eV without RPBE)", "signs": "differ, but only by RPBE's"}}, "rates": {"about": "By transition-state theory, at kT/h over the highest in free energy of the top and the two sides, with no tunnelling, diffusion or count of equivalent paths. Where two fragments meet, a constant is per site, and is to be multiplied by both coverages. The adsorbate's atoms vibrate harmonically on a rigid slab, with imaginary modes and those under 50 cm⁻¹ raised to that, which understates the entropy of what is loosely bound. They leave out the layer's own vibrations and the entropy of its arrangements. The products apart have no energy here, so no rise to them is counted.", "°C": [200, 300, 400], "forward": {"rev-vdW-DF2_zero_point_change_to_the_top_eV": -0.01, "rev-vdW-DF2_prefactor_over_the_top_at_300_°C_per_s": "2.3e+12", "log10_rate_constant_per_s": {"rev-vdW-DF2": [11.1, 11.3, 11.5], "r²SCAN+rVV10": [11.0, 11.3, 11.4], "optB88-vdW": [11.1, 11.4, 11.5], "RPBE": [13.0, 12.9, 12.8], "range": [2.0, 1.6, 1.4], "range_without_RPBE": [0.1, 0.1, 0.1]}}, "from_the_gas": {"about": "Of an ideal gas that is trapped at every collision, and then either leaves or takes this step, on 15 sites a nm².", "collisions_per_site_and_s_at_10_Pa": [6900.0, 6300.0, 5800.0], "log10_chance_per_collision": {"rev-vdW-DF2": [0.0, -0.1, -0.2], "r²SCAN+rVV10": [0.0, 0.0, 0.0], "optB88-vdW": [0.0, 0.0, -0.2], "RPBE": [-8.1, -7.3, -6.7], "range": [8.1, 7.3, 6.7], "range_without_RPBE": [0.0, 0.1, 0.2]}}}, "in_rev-vdW-DF2": {"apart": {"SiHCl3*": "Cl to 1 Ru (×2)", "H*": "H to 2 Ru"}, "along_the_path": {"before": {"eV_against_the_top_on_the_structures_mesh": 0.0, "parting_Si2–H3_Å": 1.48, "bonded": "Cl to 1 Ru (×2)"}, "top": {"eV_against_the_top_on_the_structures_mesh": 0.0, "parting_Si2–H3_Å": 1.48, "bonded": "Cl to 1 Ru (×2)"}, "after": {"eV_against_the_top_on_the_structures_mesh": -2.02, "parting_Si2–H3_Å": 2.53, "bonded": "Si to 2 Ru; H to 3 Ru; Cl to 1 Ru (×2)"}}, "at_the_top": {"bonds_to_the_slab_Å": {"Cl4–Ru(l)": [2.52], "Cl5–Ru(l)": [2.52]}, "own_bonds_Å": {"Cl1–Si2": 2.04, "Si2–H3": 1.48, "Si2–Cl4": 2.08, "Si2–Cl5": 2.08}, "bader_charge_e": -0.01, "bader_charges_e": {"Cl1": -0.72, "Si2": 2.73, "H3": -0.6, "Cl4": -0.71, "Cl5": -0.71}, "work_function_eV": {"the_layer_alone": 5.37, "with_it": 4.33}, "wavenumbers_cm-1": "28i 25 30 46 86 96 178 186 218 414 491 560 695 745 2227", "structure_Å": "Cl1 0.00 0.00 7.48; Si2 -1.24 0.85 6.11; H3 -2.33 1.60 6.77; Cl4 -0.13 2.17 4.93; Cl5 -2.07 -0.65 4.93; Ru(l) -0.11 2.23 2.42; Ru(l) -2.16 -0.66 2.41"}}, "notes": ["SiHCl3* is taken as it lands from the gas, with no full bond from its Si to the slab. A form with one may be much lower, and may be the one in which it lands on another face.", "The clean face's top is no saddle.", "Where a top lies below the reactants or the products, the barrier is only the rise to the higher of those.", "In RPBE the reactant lies above the free molecule at this structure, so barriers and rates from that state mean little there."], "doubts": ["Some of these results are doubtful; see the notes after them."], "notes_on_the_results": {"doubts": ["SiHCl3* had the program's warning on its electronic state: changed order.", "In rev-vdW-DF2 2 of 5 starts of SiHCl3* didn't stay as they were. The lowest of those became SiCl2* + Cl* + H*, 2.80 eV below the given state, which may be short-lived.", "On PET-MAD 62 of 112 starts of SiHCl3* broke up, so it may split as it lands. Its state is only the lowest that stayed whole.", "H* had the program's warning on its electronic state: changed order.", "The top had the program's warning on its electronic state: changed order.", "The layer alone has a moment in r²SCAN+rVV10 that differs from rev-vdW-DF2's by over 2 μB, so that energy may include the slab's own magnetism.", "The layer alone had the program's warning on its electronic state: lower energy magnetic state, saddle point, unconfirmed state."]}, "run_times": ["a search for a fragment's layers with the learned potential PET-MAD (84 atoms): 1,444 s on 16 vCPUs (AMD EPYC).", "anneals by molecular dynamics, and relaxations with a learned potential, and not DFT (80 atoms): 125 s on one shared H100.", "relaxations with a learned potential, and not DFT (80 atoms): 1 s on one shared H100.", "rev-vdW-DF2 relaxation of a slab in our DFT code, 4 runs (80 atoms): 184 to 271 s each on 16 vCPUs (AMD EPYC, Intel Xeon).", "rev-vdW-DF2 single point on a slab in our DFT code, with a search for lower electronic states, 4 runs (80 to 85 atoms): 50 to 293 s each on 16 vCPUs (AMD EPYC, Intel Xeon).", "a search for a fragment's poses with the learned potential PET-MAD (85 atoms): 577 s on 16 vCPUs (AMD EPYC).", "a search for a step's saddles with the learned potential PET-MAD (85 atoms): 1,398 s on 16 vCPUs (AMD EPYC).", "rev-vdW-DF2 search for a saddle and its ends in our DFT code, with the learned potential PET-MAD choosing the steps (85 atoms): 2,225 s on 16 vCPUs (Intel Xeon).", "r²SCAN+rVV10 single point on a slab in our DFT code, with a search for lower electronic states, 4 runs (80 to 85 atoms): 272 to 8,086 s each on 16 vCPUs (AMD EPYC, Intel Xeon).", "optB88-vdW single point on a slab in our DFT code, with a search for lower electronic states, 2 runs (80 to 85 atoms): 60 to 79 s each on 16 vCPUs (AMD EPYC, Intel Xeon).", "RPBE single point on a slab in our DFT code, with a search for lower electronic states, 2 runs (80 to 85 atoms): 41 to 92 s each on 16 vCPUs (AMD EPYC, Intel Xeon).", "rev-vdW-DF2 force constants of an adsorbate by finite differences in our DFT code (85 atoms): 1,075 s on 16 vCPUs (Intel Xeon)."]}